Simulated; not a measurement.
{"formula": "Ca2MnP2", "space_group": "Ibam", "property": "altermagnetism and spin splitting", "method": {"name": "r²SCAN", "program": "dft", "known_error": "Its classing of a given order agreed with a second analysis for all 137 antiferromagnets in our tests, so it is as sure as the calculated order and structure."}, "notes": ["The remaining notes are on the crystal's structure and ground state.", "r²SCAN can choose the wrong magnetic order, or give one to a crystal that really has none."], "caution": "The crystal's structure or ground state is in some doubt; see the notes after the results.", "structure": {"cell": {"a": 6.435, "b": 11.781, "c": 5.842}, "sites": [["Ca", "8j", 0.1761, 0.3571, 0], ["Mn", "4a", 0, 0, 0.25], ["P", "8j", 0.2218, 0.1121, 0]], "relaxed_in": "r²SCAN", "starting_structure": "a calculated one from the Alexandria database"}, "values": {"is_altermagnet": false, "largest_spin_moment_within_a_sphere_μB": 3.7}, "ground_state": {"method": "r²SCAN", "program": "dft", "energy_above_hull_meV_per_atom": 0, "magnetic_order": "antiferromagnetic"}, "notes_on_the_results": {"notes": ["In the calculated order, spins are opposed in all of the Mn–Mn pairs at 2.92 Å. The real crystal's pattern can be another.", "It isn't an altermagnet, since a translation takes one spin's atoms to the other's, which makes the two spins' bands the same at every k-point. None of the orders that were searched is one.", "The remaining notes are on the crystal's structure and ground state.", "Without a U, the gap in r²SCAN of a compound with moments on an open d shell can be several times too narrow."]}}